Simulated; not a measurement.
{"series": "Guests in place of Si at the coincidence interface of C54 TiSi2(001) with N-terminated wurtzite AlN(000-1)", "what_changes": "the guest", "about": "These values are gathered from the members' own records, and the series may have further members that aren't given here. A pair of members is compared in the methods that have both. The methods disagree on it if two put it in opposite orders, each by more than any stated margin, and it's otherwise too close to tell if one is within that margin. Signs are counted likewise. A percentage is null where the mean size is within the margin. Agreement between methods doesn't show that they're right.", "quantities": [{"quantity": "segregation energy, in eV: the guest's lowest form at the interface less its lowest in the bulk, so negative where it's bound", "methods_and_checks": [{"for": ["B in place of Si", "C in place of Si", "Al in place of Si", "S in place of Si", "Cl in place of Si", "Ti in place of Si", "As in place of Si"], "about": "r²SCAN relaxations, from a learned potential's search, with the other methods as single points on those structures, scaled to their own lattices. They're at 0 K, with one guest in a small periodic cell. A guest is kept to its named sort of site, in the bulk too, though it may prefer another. In our tests on 6 cases at interfaces, twice the area moved the lowest segregation energy by 0.04 eV on average (8% of the mean size, and at most 0.11 eV), and the change in the work of separation by 0.07 eV on average (8% of the mean size, and at most 0.18 eV). Harder searches on other potentials found a form over 0.05 eV lower, in the bulk or at the interface, in none of 20 random cases, and on the faces in 4 of 20. None of those tests had a compound wire or SiO2. Too few measurements could be compared to pass or fail our segregation energies at interfaces. Against the only one, a loosely measured enthalpy at Al's interface with Al₂O₃, r²SCAN bound the guest too weakly, by 57% of the measured size. Unlike atoms of the wire have changed places beside the clean interface, so some may lie on the other element's sites. Sites here are named by their atoms in the clean cell. So a guest or vacancy in such an atom's place is really on the other sublattice, and its binding includes that antisite's removal, while the other element in its place restores the crystal's order."}, {"for": ["Mn in place of Si"], "about": "r²SCAN relaxations, from a learned potential's search, with the other methods as single points on those structures, scaled to their own lattices. They're at 0 K, with one guest in a small periodic cell. A guest is kept to its named sort of site, in the bulk too, though it may prefer another. In our tests on 6 cases at interfaces, twice the area moved the lowest segregation energy by 0.04 eV on average (8% of the mean size, and at most 0.11 eV), and the change in the work of separation by 0.07 eV on average (8% of the mean size, and at most 0.18 eV). Harder searches on other potentials found a form over 0.05 eV lower, in the bulk or at the interface, in none of 20 random cases, and on the faces in 4 of 20. None of those tests had a compound wire or SiO2. Too few measurements could be compared to pass or fail our segregation energies at interfaces. Against the only one, a loosely measured enthalpy at Al's interface with Al₂O₃, r²SCAN bound the guest too weakly, by 57% of the measured size. Unlike atoms of the wire have changed places beside the clean interface, so some may lie on the other element's sites. Sites here are named by their atoms in the clean cell. So a guest or vacancy in such an atom's place is really on the other sublattice, and its binding includes that antisite's removal, while the other element in its place restores the crystal's order."}], "members": [{"member": "B in place of Si", "note": "A form at the interface that relaxed about 0.1 eV lower isn't counted, since in it the guest and another defect lie apart.", "r²SCAN": -1.33, "PBEsol": -0.74, "RPBE": -1.05}, {"member": "C in place of Si", "note": "A form at the interface that relaxed about 0.2 eV lower isn't counted, since in it the guest and another defect lie apart.", "r²SCAN": -2.05, "PBEsol": -2.03, "RPBE": -1.91}, {"member": "Al in place of Si", "r²SCAN": -0.88, "PBEsol": -0.86, "RPBE": -0.81}, {"member": "S in place of Si", "r²SCAN": -0.79, "PBEsol": -0.58, "RPBE": -0.7}, {"member": "Cl in place of Si", "r²SCAN": -1.59, "PBEsol": -1.23, "RPBE": -1.61}, {"member": "Ti in place of Si", "r²SCAN": -2.39, "PBEsol": -2.27, "RPBE": -2.18}, {"member": "Mn in place of Si", "r²SCAN": -1.73, "PBEsol": -1.66, "RPBE": -1.58}, {"member": "As in place of Si", "r²SCAN": -0.32, "PBEsol": -0.17, "RPBE": -0.26}], "agreement": {"margin": 0.05, "PBEsol against r²SCAN": {"on_each_member's_sign": {"agree": 8, "disagree": 0}, "on_each_pair's_order": {"agree": 27, "disagree": 1}, "mean_difference": 0.193, "mean_absolute_difference_as_percent_of_the_mean_size": 13.9, "mean_absolute_difference_in_changes_between_members_as_percent_of_their_mean_size": 26.0}, "RPBE against r²SCAN": {"on_each_member's_sign": {"agree": 8, "disagree": 0}, "on_each_pair's_order": {"agree": 27, "disagree": 0, "too_close_to_tell": 1}, "mean_difference": 0.122, "mean_absolute_difference_as_percent_of_the_mean_size": 9.2, "mean_absolute_difference_in_changes_between_members_as_percent_of_their_mean_size": 13.3}}}, {"quantity": "change in the ideal work of separation, in eV for each guest, when the interface is parted into two free faces, with the guest on the face of the wire", "methods_and_checks": [{"for": ["B in place of Si", "C in place of Si", "S in place of Si", "Cl in place of Si", "Ti in place of Si", "As in place of Si"], "about": "r²SCAN relaxations, from a learned potential's search, with the other methods as single points on those structures, scaled to their own lattices. They're at 0 K, with one guest in a small periodic cell. A guest is kept to its named sort of site, in the bulk too, though it may prefer another. In our tests on 6 cases at interfaces, twice the area moved the lowest segregation energy by 0.04 eV on average (8% of the mean size, and at most 0.11 eV), and the change in the work of separation by 0.07 eV on average (8% of the mean size, and at most 0.18 eV). Harder searches on other potentials found a form over 0.05 eV lower, in the bulk or at the interface, in none of 20 random cases, and on the faces in 4 of 20. None of those tests had a compound wire or SiO2. This sort missed its lab check, of the sign of a guest's effect on adhesion. With the guest in the lowest form that counted on either face, r²SCAN (in some cases r²SCAN+rVV10) had the right sign in 12 of 13 cases where it lowers a measured adhesion, and in 6 of 11 where it raises one (3 of 11 before we found values on oxides' faces unsound, and stopped counting them). With the guest kept on the wire's face those were 9 of 13 and 9 of 11. Most of the measurements are loose, and a bare face can be far more reactive than a real one. Unlike atoms of the wire have changed places beside the clean interface, so some may lie on the other element's sites. Sites here are named by their atoms in the clean cell. So a guest or vacancy in such an atom's place is really on the other sublattice, and its binding includes that antisite's removal, while the other element in its place restores the crystal's order."}, {"for": ["Mn in place of Si"], "about": "r²SCAN relaxations, from a learned potential's search, with the other methods as single points on those structures, scaled to their own lattices. They're at 0 K, with one guest in a small periodic cell. A guest is kept to its named sort of site, in the bulk too, though it may prefer another. In our tests on 6 cases at interfaces, twice the area moved the lowest segregation energy by 0.04 eV on average (8% of the mean size, and at most 0.11 eV), and the change in the work of separation by 0.07 eV on average (8% of the mean size, and at most 0.18 eV). Harder searches on other potentials found a form over 0.05 eV lower, in the bulk or at the interface, in none of 20 random cases, and on the faces in 4 of 20. None of those tests had a compound wire or SiO2. This sort missed its lab check, of the sign of a guest's effect on adhesion. With the guest in the lowest form that counted on either face, r²SCAN (in some cases r²SCAN+rVV10) had the right sign in 12 of 13 cases where it lowers a measured adhesion, and in 6 of 11 where it raises one (3 of 11 before we found values on oxides' faces unsound, and stopped counting them). With the guest kept on the wire's face those were 9 of 13 and 9 of 11. Most of the measurements are loose, and a bare face can be far more reactive than a real one. Unlike atoms of the wire have changed places beside the clean interface, so some may lie on the other element's sites. Sites here are named by their atoms in the clean cell. So a guest or vacancy in such an atom's place is really on the other sublattice, and its binding includes that antisite's removal, while the other element in its place restores the crystal's order."}], "members": [{"member": "B in place of Si", "note": "A form at the interface that relaxed about 0.1 eV lower isn't counted, since in it the guest and another defect lie apart. In r²SCAN, PBEsol and RPBE, on the faces, the cell without the guest is magnetic, and the guest can change its moments. The clean TiSi2 parts more easily within itself, so this isn't where the joint would break, and its own atoms may also gain by staying on the other face. So its faces are metastable, and the value of a guest that disturbs them is unsure by up to about 1.1 eV."}, {"member": "C in place of Si", "note": "A form at the interface that relaxed about 0.2 eV lower isn't counted, since in it the guest and another defect lie apart. In r²SCAN, PBEsol and RPBE, on the faces, the cell without the guest is magnetic, and the guest can change its moments. The clean TiSi2 parts more easily within itself, so this isn't where the joint would break, and its own atoms may also gain by staying on the other face. So its faces are metastable, and the value of a guest that disturbs them is unsure by up to about 1.1 eV.", "r²SCAN": -0.47, "PBEsol": -0.81, "RPBE": -0.7}, {"member": "S in place of Si", "note": "A form that counts on the faces moves three or more of the host's atoms by over 0.6 Å in this narrow cell, so its energy may depend on the coverage. In r²SCAN, PBEsol and RPBE, on the faces, the cell without the guest is magnetic, and the guest can change its moments. The clean TiSi2 parts more easily within itself, so this isn't where the joint would break, and its own atoms may also gain by staying on the other face. So its faces are metastable, and the value of a guest that disturbs them is unsure by up to about 1.1 eV.", "r²SCAN": -1.57, "PBEsol": -1.61, "RPBE": -1.69}, {"member": "Cl in place of Si", "note": "A form that counts on the faces moves three or more of the host's atoms by over 0.6 Å in this narrow cell, so its energy may depend on the coverage. In r²SCAN, PBEsol and RPBE, on the faces, the cell without the guest is magnetic, and the guest can change its moments. The clean TiSi2 parts more easily within itself, so this isn't where the joint would break, and its own atoms may also gain by staying on the other face. So its faces are metastable, and the value of a guest that disturbs them is unsure by up to about 1.1 eV. ", "r²SCAN": -2.73, "PBEsol": -2.83, "RPBE": -2.75}, {"member": "Ti in place of Si", "note": "In r²SCAN, PBEsol and RPBE, on the faces, the cell without the guest is magnetic, and the guest can change its moments. The clean TiSi2 parts more easily within itself, so this isn't where the joint would break, and its own atoms may also gain by staying on the other face. So its faces are metastable, and the value of a guest that disturbs them is unsure by up to about 1.1 eV.", "r²SCAN": 0.46, "PBEsol": 0.41, "RPBE": 0.39}, {"member": "Mn in place of Si", "r²SCAN": -0.06, "PBEsol": -0.24, "RPBE": -0.14}, {"member": "As in place of Si", "note": "In r²SCAN, PBEsol and RPBE, on the faces, the cell without the guest is magnetic, and the guest can change its moments. The clean TiSi2 parts more easily within itself, so this isn't where the joint would break, and its own atoms may also gain by staying on the other face. So its faces are metastable, and the value of a guest that disturbs them is unsure by up to about 1.1 eV.", "r²SCAN": -1.02, "PBEsol": -1.08, "RPBE": -1.09}]}]}